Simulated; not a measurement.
{"formula": "C11H11BrO2S", "space_group": "Cc", "property": "refractive index and optical absorption", "method": {"name": "r²SCAN+rVV10 by independent particles, moved to HSE06's gap, without excitons, local fields, phonons or spin–orbit coupling", "program": "dft", "known_error": "In our tests on three crystals of molecules or rare-gas atoms the refractive index was 6 to 9% too high, partly because their relaxed cells are denser than the measured ones."}, "notes": ["The onsets rest on HSE06's gap, which is too narrow in such crystals, and leave out excitons, which lower a real edge and so take back much of that error, or reverse it. In our two tests, that gap lay 0.3 and 0.4 eV above the measured edge of absorption.", "Coordinates of k are in the reciprocal axes of the conventional cell.", "The remaining notes are on the crystal's structure and ground state.", "In a crystal of molecules, the gap in r²SCAN+rVV10 was typically 35 to 45% narrower than by G₀W₀ in our tests."], "structure": {"cell": {"a": 16.711, "b": 5.011, "c": 13.472, "beta": 106.38}, "sites": [["C", "4a", 0, 0.0305, 0], ["C", "4a", 0.0091, 0.3447, 0.8663], ["C", "4a", 0.0349, 0.1014, 0.6024], ["C", "4a", 0.0429, 0.2291, 0.9634], ["C", "4a", 0.2356, 0.0774, 0.8751], ["C", "4a", 0.2944, 0.3472, 0.5954], ["C", "4a", 0.3022, 0.2631, 0.8695], ["C", "4a", 0.3103, 0.4391, 0.7955], ["C", "4a", 0.389, 0.4264, 0.3355], ["C", "4a", 0.4236, 0.4605, 0.9331], ["C", "4a", 0.4323, 0.2258, 0.3002], ["H", "4a", 0.0317, 0.3185, 0.5948], ["H", "4a", 0.0997, 0.0423, 0.6358], ["H", "4a", 0.1039, 0.2883, 0.0113], ["H", "4a", 0.1807, 0.1109, 0.8101], ["H", "4a", 0.2194, 0.1046, 0.9477], ["H", "4a", 0.2558, 0.1289, 0.3717], ["H", "4a", 0.2585, 0.3885, 0.5158], ["H", "4a", 0.298, 0.1326, 0.6094], ["H", "4a", 0.3556, 0.4408, 0.6127], ["H", "4a", 0.4074, 0.1308, 0.2258], ["H", "4a", 0.4998, 0.4534, 0.1567], ["O", "4a", 0.2317, 0.2158, 0.1546], ["O", "4a", 0.3711, 0.2702, 0.9532], ["S", "4a", 0.2357, 0.4888, 0.6758], ["Br", "4a", 0.0732, 0.3901, 0.3219]], "relaxed_in": "r²SCAN+rVV10", "starting_structure": "a measured one from the Crystallography Open Database"}, "values": {"refractive_index_at_long_wavelengths": 1.79, "electronic_permittivity": 3.21, "refractive_index_at_589_nm": 1.84, "refractive_index_at_589_nm_by_polarisation": {"at 31° from c": 1.8, "along b": 1.83, "at 48° from a": 1.89}, "birefringence_at_long_wavelengths": 0.075, "birefringence_at_589_nm": 0.081, "abbe_number": 22, "onset_of_direct_absorption_at_1_per_μm_eV": 4.46, "onset_above_band_gap_eV": 0.0, "onset_of_direct_absorption_at_10_per_μm_eV": 4.47, "direct_absorption_at_589_nm_per_μm": 0, "efficiency_of_an_ideal_solar_cell_0.5_μm_thick_by_direct_absorption_percent": 0.0}, "ground_state": {"method": "r²SCAN+rVV10", "program": "dft", "energy_above_hull_meV_per_atom": 218, "magnetic_order": "none"}, "notes_on_the_results": {"notes": ["Every transition is moved up by 0.78 eV, which makes the least direct gap 4.46 eV, as in HSE06. That is also its band gap.", "The transition across r²SCAN+rVV10's least direct gap, at the zone-boundary point k = (0.5, 0.5, 0), is allowed: its Kane energy 2|p|²/m is 1.54 eV, as a mean over polarisations. That is summed over the 2 transitions within about 0.03 eV of the lowest.", "The polarisations' onsets lie close together: their spread, from where one reaches 1 per μm to where all do, is 0.01 eV.", "Up to 11 eV, the mean ε₂, smoothed by 0.1 eV, has peaks of 3.7 at 5.0 eV, 3.2 at 5.6 eV, 1.8 at 7.3 eV and 2.6 at 9.2 eV.", "The remaining notes are on the crystal's structure and ground state.", "Its volume ends 5% smaller than in the measured structure from which it began. The calculation leaves out thermal and zero-point expansion."]}, "run_times": {"this_property": ["HSE06 single point with band energies (52 atoms, 15 k-points, bands at 5 k-points): 73 s on 16 vCPUs (Intel Xeon).", "r²SCAN+rVV10 single point with independent-particle optics (52 atoms, 36 k-points, 209 bands, k·p interpolation between the k-points): 81 s on 16 vCPUs (Intel Xeon).", "r²SCAN+rVV10 single point with independent-particle optics (52 atoms, 36 k-points, 1 k-point for the optics, 80 empty bands): 45 s on 16 vCPUs (Intel Xeon).", "Together these used 53 vCPU-minutes."]}}